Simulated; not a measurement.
{"step": "Al(Me-amd)(CH3)* → Al(CH3)* + Me-amd*", "abbreviations": {"Me-amd": "N,N'-dimethylacetamidinate, C4H9N2"}, "face": "Ru(0001)", "about": "Part of a network of reactions for the thermal atomic layer deposition of Ru on itself. The slab was cut from the crystal at rev-vdW-DF2's lattice (a = 2.711, c = 4.276 Å), and is 6.4 Å thick, with its lowest 50% of atoms held. In rev-vdW-DF2's tests of this slab with Cl, CO and an adatom, a finer k-mesh than the energies' moved an energy of adsorption by up to 0.01 eV (0.5%), a wider cell (where the site was the same) by 0.01 eV (0.6%), and more held layers by 0.07 eV (3.3%), where the percentages are of those energies' mean size.", "method": "Plane-wave PAW DFT in our DFT code. rev-vdW-DF2 made the structures and vibrations, from starts that learned potentials proposed, and r²SCAN+rVV10, optB88-vdW and RPBE are single points on those structures. optB88-vdW is close kin to rev-vdW-DF2, so their agreement shows little, and RPBE has no dispersion, so it binds large fragments too weakly. A star marks what is adsorbed. Each fragment is alone in its cell on a clean face, where a film that grows is crowded and rough. Energies are electronic, with no zero-point energy unless they say so. The slab is Ru64, with its lowest 32 atoms held, in a cell of 1.02 nm² by 25 Å, with a dipole correction. Its k-mesh is 2×2 shifted for structures and 3×3 shifted for energies, which are extrapolated from a Gaussian smearing of 0.2 eV. Each energy had a search for lower electronic states. rev-vdW-DF2's also tested for a magnet, and the other methods have spin only where it found one. Wavenumbers are with the slab held still, so by the reduced mass the stretch of a bond to one of its atoms is too low, by up to about half where that atom is much the lighter. Reactants and products are each at their lowest found, and apart, from runs that aren't among those timed here. Atoms count as bonded within 1.22 times the sum of their covalent radii plus 0.1 Å, and hollows of different stacking aren't told apart.", "search": "The learned potential PET-MAD began 32 scans, and refined the lowest, which it also tried at 24 other places. Another learned potential climbed from 32 copies of the lowest tops. DFT tried 3 of the lowest paths, and a lower one may exist. Moves between sites and conformers are taken to be faster than the step. One calculator jumped between all these structures, which is the likely cause of any warning on its trajectory's energy.", "known_errors": ["Against 15 barriers of small molecules on Ru, Rh, Ir and NiAl, derived from measurements (three are those of functionals that match molecular beams, one of them RPBE), the mean absolute error was 0.41 eV (46% of the mean size) in rev-vdW-DF2, 0.50 (55%) in r²SCAN+rVV10, 0.35 (39%) in optB88-vdW and 0.16 (18%) in RPBE. On average rev-vdW-DF2 put the 7 from the gas 0.56 eV (77%) too low, the 5 splittings on the surface 0.29 eV (31%) too low and the 3 recombinations 0.28 eV (22%) too high. In rev-vdW-DF2, 29 differences between them of over 0.2 eV (0.87 on average) were 58% off, and 86% had the right sign. So rev-vdW-DF2 missed our pass mark (0.2 eV and 25%, with differences under 50% off and 85% right in sign). RPBE met it. Trends between faces are barely tested. No measured case had a halogen, a precursor or a large ligand, or was on Mo or a silicide.", "In all 26 whole reactions that were checked against tabulated enthalpies (of metal halides, carbonyls and RuO₄), all four methods put the way from the gaseous precursor to the film too far uphill, by a mean 1.6 to 1.9 eV a molecule (47% to 57% of the mean size). Their spread doesn't show this error, and how it's shared among the steps is unknown.", "A random 162 steps were searched again on PET-MAD alone, about three times as hard and from another seed. In rev-vdW-DF2 its top was over 0.1 eV lower (about 14% of a typical barrier) in 24, and that much higher in 11. Only 10 of the lower ones were converged saddles that lead to the products, and those were at most 0.5 eV lower.", "As a test of the program alone, VASP made r²SCAN+rVV10 single points on the same structures for 1099 steps of smaller fragments without spin. Its barriers differed from our DFT code's by a mean 0.004 eV (0.6% of their mean size), and by at most 0.03."], "outcome": "The top is a saddle that was converged on DFT's forces, with a negative curvature along its mode. DFT relaxations from its two sides gave the structures before and after it. Those could stop at 0.05 eV/Å, so either may be a shelf and no true minimum.", "top_above_the_reactants_eV": {"rev-vdW-DF2": 0.38, "r²SCAN+rVV10": 0.42, "optB88-vdW": 0.36, "RPBE": 0.11, "range": "0.31 eV, 98% of their mean size (0.06 eV without RPBE)"}, "reaction_energy_eV": {"rev-vdW-DF2": 0.1, "r²SCAN+rVV10": 0.09, "optB88-vdW": 0.15, "RPBE": -0.18, "range": "0.33 eV, 254% of their mean size (0.06 eV without RPBE)", "signs": "differ, but only by RPBE's"}, "rates": {"about": "By transition-state theory, at kT/h over the highest in free energy of the top and the two sides, with no tunnelling, diffusion or count of equivalent paths. Where two fragments meet, a constant is per site, and is to be multiplied by both coverages. The adsorbate's atoms vibrate harmonically on a rigid slab, with imaginary modes and those under 50 cm⁻¹ raised to that, which understates the entropy of what is loosely bound.", "°C": [200, 300, 400], "forward": {"rev-vdW-DF2_zero_point_change_to_the_top_eV": 0.01, "rev-vdW-DF2_prefactor_over_the_top_at_300_°C_per_s": "3.0e+13", "log10_rate_constant_per_s": {"rev-vdW-DF2": [9.3, 10.1, 10.6], "r²SCAN+rVV10": [8.8, 9.7, 10.3], "optB88-vdW": [9.5, 10.2, 10.8], "RPBE": [12.1, 12.4, 12.6], "range": [3.3, 2.7, 2.3], "range_without_RPBE": [0.7, 0.5, 0.5]}}, "backward": {"rev-vdW-DF2_zero_point_change_to_the_top_eV": 0.01, "rev-vdW-DF2_prefactor_over_the_top_at_300_°C_per_s": "5.4e+11", "log10_rate_constant_per_s": {"rev-vdW-DF2": [8.6, 9.2, 9.5], "r²SCAN+rVV10": [8.0, 8.6, 9.1], "optB88-vdW": [9.3, 9.7, 10.0], "RPBE": [8.5, 9.0, 9.4], "range": [1.3, 1.1, 0.9], "range_without_RPBE": [1.3, 1.1, 0.9]}}}, "in_rev-vdW-DF2": {"apart": {"Al(Me-amd)(CH3)*": "Al to 3 Ru; N to 1 Ru (×2); C to 1 Ru", "Al(CH3)*": "Al to 3 Ru", "Me-amd*": "N to 2 Ru; N to 1 Ru"}, "along_the_path": {"before": {"eV_against_the_top_on_the_structures_mesh": -0.18, "parting_Al1–N10_Å": 2.06, "bonded": "Al to 3 Ru; N to 1 Ru (×2)"}, "top": {"eV_against_the_top_on_the_structures_mesh": 0.0, "parting_Al1–N10_Å": 2.76, "bonded": "Al to 3 Ru; N to 1 Ru (×2)"}, "after": {"eV_against_the_top_on_the_structures_mesh": -0.09, "parting_Al1–N10_Å": 3.46, "bonded": "Al to 3 Ru; N to 1 Ru (×2)"}}, "at_the_top": {"bonds_to_the_slab_Å": {"Al1–Ru(s)": [2.48, 2.48, 2.9], "N10–Ru(s)": [2.11], "N16–Ru(s)": [2.09]}, "own_bonds_Å": {"Al1–C2": 1.97, "C6–N10": 1.47, "N10–C11": 1.35, "C11–C12": 1.51, "C11–N16": 1.33, "N16–C17": 1.47}, "bader_charge_e": 0.64, "bader_charges_e": {"Al1": 1.79, "C2": -0.71, "C6": 0.31, "N10": -1.12, "C11": 0.99, "C12": 0.01, "N16": -1.09, "C17": 0.32}, "work_function_eV": {"clean": 5.3, "with_it": 3.95}, "d_band_centre_of_the_bonded_atoms_when_clean_eV": -1.46, "largest_move_of_a_slab_atom_Å": 0.08, "wavenumbers_cm-1": "111i 57 68 72 95 102 118 129 139 156 202 217 230 244 247 264 294 375 443 520 541 615 618 623 636 806 955 1000 1018 1066 1076 1091 1120 1124 1154 1340 1353 1364 1390 1395 1399 1404 1417 1419 1426 1437 1459 1474 2869 2876 2920 2929 2930 2951 2966 2970 3006 3014 3019 3068", "structure_Å": "Al1 0.00 0.00 2.02; C2 -0.15 -0.16 3.98; H3 -1.12 -0.61 4.22; H4 0.64 -0.82 4.38; H5 -0.09 0.82 4.49; C6 2.17 2.44 2.92; H7 1.32 2.94 2.43; H8 1.88 2.24 3.96; H9 3.02 3.14 2.91; N10 2.47 1.21 2.18; C11 3.23 0.28 2.79; C12 3.69 0.51 4.21; H13 2.88 0.34 4.94; H14 4.53 -0.13 4.47; H15 4.02 1.56 4.33; N16 3.58 -0.84 2.14; C17 4.18 -1.92 2.92; H18 3.68 -2.07 3.89; H19 4.08 -2.86 2.35; H20 5.26 -1.76 3.09; Ru(s) -1.83 -1.05 0.02; Ru(s) -0.49 1.35 0.00; Ru(s) 0.88 -1.10 -0.01; Ru(s) 2.25 1.30 0.08; Ru(s) 3.60 -1.03 0.06"}}, "run_times": ["a search for a fragment's poses with the learned potential PET-MAD (84 atoms): 540 s on 16 vCPUs (Intel Xeon).", "a search for a step's saddles with the learned potential PET-MAD (84 atoms): 1,803 s on 16 vCPUs (Intel Xeon).", "rev-vdW-DF2 search for a saddle and its ends in our DFT code, with the learned potential PET-MAD choosing the steps, 2 runs (84 atoms): 346 to 973 s each on 16 vCPUs (AMD EPYC, Intel Xeon).", "rev-vdW-DF2 relaxation of a slab in our DFT code (64 atoms): 29 s on 16 vCPUs (AMD EPYC).", "rev-vdW-DF2 single point on a slab in our DFT code, with a search for lower electronic states, 3 runs (64 to 84 atoms): 18 to 964 s each on 16 vCPUs (AMD EPYC, Intel Xeon).", "r²SCAN+rVV10 single point on a slab in our DFT code, with a search for lower electronic states, 2 runs (64 to 84 atoms): 115 to 547 s each on 16 vCPUs (AMD EPYC, Intel Xeon).", "optB88-vdW single point on a slab in our DFT code, with a search for lower electronic states, 2 runs (64 to 84 atoms): 35 to 65 s each on 16 vCPUs (AMD EPYC).", "RPBE single point on a slab in our DFT code, with a search for lower electronic states, 2 runs (64 to 84 atoms): 31 to 127 s each on 16 vCPUs (AMD EPYC, Intel Xeon).", "searches for saddles and their ends with a learned potential, and not DFT (84 atoms): 32 s on one shared H100.", "rev-vdW-DF2 force constants of an adsorbate by finite differences in our DFT code, 4 runs (84 atoms): 535 to 1,564 s each on 16 vCPUs (AMD EPYC, Intel Xeon)."]}